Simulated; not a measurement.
{"step": "CH3NH* → CH2NH* + H*", "face": "Ru(10-11)", "about": "Part of a network of reactions for the thermal atomic layer deposition of Ru on itself. The slab was cut from the crystal at rev-vdW-DF2's lattice (a = 2.711, c = 4.276 Å), and is 6.5 Å thick, with its lowest 50% of atoms held. In rev-vdW-DF2 its surface energy is 10% above that of the lowest face that was tried, (0001). In rev-vdW-DF2's tests of this slab with Cl, CO and an adatom, a finer k-mesh than the energies' moved an energy of adsorption by up to 0.02 eV (1.0%), a wider cell (where the site was the same) by 0.008 eV (0.4%), and more held layers by 0.09 eV (4.8%), where the percentages are of those energies' mean size.", "method": "Plane-wave PAW DFT in our DFT code. rev-vdW-DF2 made the structures and vibrations, from starts that learned potentials proposed, and r²SCAN+rVV10, optB88-vdW and RPBE are single points on those structures. optB88-vdW is close kin to rev-vdW-DF2, so their agreement shows little, and RPBE has no dispersion, so it binds large fragments too weakly. A star marks what is adsorbed. Each fragment is alone in its cell on a clean face, where a film that grows is crowded and rough. Energies are electronic, with no zero-point energy unless they say so. The slab is Ru56, with its lowest 28 atoms held, in a cell of 0.93 nm² by 22.5 Å, with a dipole correction. Its k-mesh is 2×2 shifted for structures and 3×3 for energies, which are extrapolated from a Gaussian smearing of 0.2 eV. Each energy had a search for lower electronic states. rev-vdW-DF2's also tested for a magnet, and the other methods have spin only where it found one. Wavenumbers are with the slab held still, so by the reduced mass the stretch of a bond to one of its atoms is too low, by up to about half where that atom is much the lighter. Reactants and products are each at their lowest found, and apart, from runs that aren't among those timed here. Atoms count as bonded within 1.22 times the sum of their covalent radii plus 0.1 Å, and hollows of different stacking aren't told apart.", "search": "The learned potential PET-MAD began 18 scans and 40 guesses with the bonds half made, and refined the lowest, which it also tried at 24 other places. Another learned potential climbed from 32 copies of the lowest tops. DFT tried 3 of the lowest paths, and a lower one may exist. Moves between sites and conformers are taken to be faster than the step. One calculator jumped between all these structures, which is the likely cause of any warning on its trajectory's energy.", "known_errors": ["Against 15 barriers of small molecules on Ru, Rh, Ir and NiAl, derived from measurements (three are those of functionals that match molecular beams, one of them RPBE), the mean absolute error was 0.41 eV (46% of the mean size) in rev-vdW-DF2, 0.50 (55%) in r²SCAN+rVV10, 0.35 (39%) in optB88-vdW and 0.16 (18%) in RPBE. On average rev-vdW-DF2 put the 7 from the gas 0.56 eV (77%) too low, the 5 splittings on the surface 0.29 eV (31%) too low and the 3 recombinations 0.28 eV (22%) too high. In rev-vdW-DF2, 29 differences between them of over 0.2 eV (0.87 on average) were 58% off, and 86% had the right sign. So rev-vdW-DF2 missed our pass mark (0.2 eV and 25%, with differences under 50% off and 85% right in sign). RPBE met it. Trends between faces are barely tested. No measured case had a halogen, a precursor or a large ligand, or was on Mo or a silicide.", "A random 162 steps were searched again on PET-MAD alone, about three times as hard and from another seed. In rev-vdW-DF2 its top was over 0.1 eV lower (about 14% of a typical barrier) in 24, and that much higher in 11. Only 10 of the lower ones were converged saddles that lead to the products, and those were at most 0.5 eV lower.", "As a test of the program alone, VASP made r²SCAN+rVV10 single points on the same structures for 1099 steps of smaller fragments without spin. Its barriers differed from our DFT code's by a mean 0.004 eV (0.6% of their mean size), and by at most 0.03."], "outcome": "The top is a saddle that was converged on DFT's forces, with a negative curvature along its mode. DFT relaxations from its two sides gave the structures before and after it. Those could stop at 0.05 eV/Å, so either may be a shelf and no true minimum.", "top_above_the_reactants_eV": {"rev-vdW-DF2": 0.53, "r²SCAN+rVV10": 0.52, "optB88-vdW": 0.65, "RPBE": 0.71, "range": "0.19 eV, 32% of their mean size (0.13 eV without RPBE)"}, "reaction_energy_eV": {"rev-vdW-DF2": -0.53, "r²SCAN+rVV10": -0.65, "optB88-vdW": -0.36, "RPBE": -0.23, "range": "0.42 eV, 95% of their mean size (0.29 eV without RPBE)", "signs": "agree"}, "rates": {"about": "By transition-state theory, at kT/h over the highest in free energy of the top and the two sides, with no tunnelling, diffusion or count of equivalent paths. Where two fragments meet, a constant is per site, and is to be multiplied by both coverages. The adsorbate's atoms vibrate harmonically on a rigid slab, with imaginary modes and those under 50 cm⁻¹ raised to that, which understates the entropy of what is loosely bound.", "°C": [200, 300, 400], "forward": {"rev-vdW-DF2_zero_point_change_to_the_top_eV": -0.16, "rev-vdW-DF2_prefactor_over_the_top_at_300_°C_per_s": "3.3e+12", "log10_rate_constant_per_s": {"rev-vdW-DF2": [8.5, 9.2, 9.8], "r²SCAN+rVV10": [8.6, 9.3, 9.9], "optB88-vdW": [7.3, 8.2, 8.9], "RPBE": [6.6, 7.7, 8.4], "range": [2.0, 1.6, 1.5], "range_without_RPBE": [1.3, 1.1, 1.0]}}, "backward": {"rev-vdW-DF2_zero_point_change_to_the_top_eV": 0.05, "rev-vdW-DF2_prefactor_over_the_top_at_300_°C_per_s": "2.6e+13", "log10_rate_constant_per_s": {"rev-vdW-DF2": [1.5, 3.6, 5.1], "r²SCAN+rVV10": [0.3, 2.7, 4.3], "optB88-vdW": [2.1, 4.1, 5.6], "RPBE": [2.8, 4.7, 6.1], "range": [2.5, 2.0, 1.8], "range_without_RPBE": [1.8, 1.4, 1.3]}}}, "in_rev-vdW-DF2": {"apart": {"CH3NH*": "N to 2 Ru", "CH2NH*": "C to 2 Ru; H to 1 Ru; N to 2 Ru", "H*": "H to 3 Ru"}, "along_the_path": {"before": {"eV_against_the_top_on_the_structures_mesh": -0.53, "parting_C1–H3_Å": 1.1, "bonded": "N to 2 Ru"}, "top": {"eV_against_the_top_on_the_structures_mesh": 0.0, "parting_C1–H3_Å": 1.44, "bonded": "C to 1 Ru; H to 1 Ru; N to 2 Ru"}, "after": {"eV_against_the_top_on_the_structures_mesh": -0.55, "parting_C1–H3_Å": 2.23, "bonded": "C to 1 Ru; H to 2 Ru; N to 2 Ru"}}, "at_the_top": {"bonds_to_the_slab_Å": {"C1–Ru(s)": [2.3], "H3–Ru(s)": [1.69], "N5–Ru(s)": [2.1, 2.1]}, "own_bonds_Å": {"C1–H2": 1.1, "C1–H4": 1.1, "C1–N5": 1.46, "N5–H6": 1.03}, "bader_charge_e": -0.39, "bader_charges_e": {"C1": 0.19, "H2": 0.04, "H3": -0.02, "H4": 0.04, "N5": -1.01, "H6": 0.37}, "work_function_eV": {"clean": 5.2, "with_it": 4.49}, "d_band_centre_of_the_bonded_atoms_when_clean_eV": -1.38, "largest_move_of_a_slab_atom_Å": 0.07, "wavenumbers_cm-1": "910i 171 194 219 344 459 583 634 882 970 1108 1192 1227 1415 1830 2923 2984 3295", "structure_Å": "C1 0.00 0.00 2.02; H2 -0.26 -0.90 2.59; H3 -1.24 -0.01 1.28; H4 -0.26 0.91 2.58; N5 1.40 -0.01 1.61; H6 2.07 -0.01 2.40; Ru(s) -0.48 0.00 -0.23; Ru(s) 1.78 1.35 0.06; Ru(s) 1.78 -1.36 0.06"}}, "run_times": ["a search for a fragment's poses with the learned potential PET-MAD (62 atoms): 133 s on 16 vCPUs (AMD EPYC).", "a search for a step's saddles with the learned potential PET-MAD (62 atoms): 698 s on 16 vCPUs (AMD EPYC).", "rev-vdW-DF2 search for a saddle and its ends in our DFT code, with the learned potential PET-MAD choosing the steps (62 atoms): 946 s on 16 vCPUs (Intel Xeon).", "rev-vdW-DF2 relaxation of a slab in our DFT code (56 atoms): 27 s on 16 vCPUs (AMD EPYC).", "rev-vdW-DF2 single point on a slab in our DFT code, with a search for lower electronic states, 3 runs (56 to 62 atoms): 19 to 401 s each on 16 vCPUs (AMD EPYC, Intel Xeon).", "r²SCAN+rVV10 single point on a slab in our DFT code, with a search for lower electronic states, 2 runs (56 to 62 atoms): 111 to 134 s each on 16 vCPUs (AMD EPYC).", "optB88-vdW single point on a slab in our DFT code, with a search for lower electronic states, 2 runs (56 to 62 atoms): 43 to 45 s each on 16 vCPUs (AMD EPYC).", "RPBE single point on a slab in our DFT code, with a search for lower electronic states, 2 runs (56 to 62 atoms): 65 to 94 s each on 16 vCPUs (Intel Xeon).", "searches for saddles and their ends with a learned potential, and not DFT (62 atoms): 11 s on one shared H100.", "rev-vdW-DF2 force constants of an adsorbate by finite differences in our DFT code (62 atoms): 545 s on 16 vCPUs (Intel Xeon)."]}